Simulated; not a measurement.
{"formula": "K2CuAl3F12", "space_group": "R-3m", "property": "relaxed structure and formation energy", "method": {"name": "r²SCAN", "program": "dft", "known_error": "On oxides and halides in our tests, it missed measured formation enthalpies by 0.07 eV per atom and volumes by 1% on average. Its competing phases and elements may have used any of our builds. Put on one zero, their energies agreed within 0.13 meV per atom in nine of ten, but about one magnetic run in fifty ended in another state."}, "notes": ["A learned potential took the relaxation's first steps, and DFT finished it. No distortion of lower symmetry was looked for, except any that an order of spins or orbitals brings, so the crystal may be unstable against one.", "The hull is built from a list of measured and predicted phases of these elements, in the same method. Most of those were relaxed by a learned potential and then loosely by DFT, which in a few left the potential's cell as it was.", "In our tests the cohesive energies of 22 transition metals missed by 0.4 eV per atom on average, and a compound carries its elements' errors in proportion.", "A label such as F1 counts that element's sites, in the structure's order.", "The formation energy is relative to bcc K, fcc Cu, fcc Al and F₂ molecules.", "Our list of phases has no other structure of this formula, so none was compared.", "r²SCAN puts Cu's and Ag's filled d levels too high, so such a compound's gap is typically 1 to 2 eV too narrow, and can close."], "structure": {"cell": {"a": 6.977, "c": 16.886}, "sites": [["K", "6c", 0, 0, 0.3743], ["Cu", "3a", 0, 0, 0], ["Al", "9d", 0.5, 0, 0.5], ["F", "18h", 0.1263, 0.8737, 0.1668], ["F", "18h", 0.1667, 0.8333, 0.9377]], "relaxed_in": "r²SCAN", "before_relaxation": {"source": "a calculated one from the Alexandria database", "space_group": "R-3m", "cell": {"a": 7.077, "c": 17.273}, "sites": [["K", "6c", 0, 0, 0.3712], ["Cu", "3a", 0, 0, 0], ["Al", "9d", 0.5, 0, 0.5], ["F", "18h", 0.1262, 0.8738, 0.1675], ["F", "18h", 0.1661, 0.8339, 0.9366]]}}, "values": {"formation_energy_eV_per_atom": -3.386, "energy_above_hull_meV_per_atom": 64, "cohesive_energy_eV_per_atom": 4.88, "band_gap_eV": 1.73, "gap_is_direct": true, "least_direct_gap_eV": 1.73, "density_g_per_cm3": 3.15, "volume_Å3_per_atom": 13.18, "magnetic_order": "none", "dimensions_of_bonding": 3, "is_polar": false, "nearest_neighbours_Å": {"Al–F": 1.76, "Cu–F": 2.27, "K–F": 2.66}, "neighbours": {"K": "9 F (3 at 2.66 and 6 at 3.28 Å) [6 more F at 3.51 Å]", "Cu": "6 F at 2.27 Å [CuF₆ octahedron, angles 80 to 100°]", "Al": "6 F (2 at 1.76 and 4 at 1.82 Å) [AlF₆ octahedron, angles 87 to 93°]", "F1": "2 Al at 1.82 Å (147° apart) and 2 K at 3.28 Å", "F2": "1 Al at 1.76 Å, 1 Cu at 2.27 Å (Al–F–Cu 118°) and 1 K at 2.66 Å"}, "shortest_distances_of_other_pairs_Å": {"Cu–Al": 3.46, "Al–Al": 3.49}, "lowest_mixture_of_other_formulas": [{"formula": "KAlF4", "space_group": "P2_1/m", "share_of_atoms": 0.5, "formation_energy_eV_per_atom": -3.653, "structure_is_from": "the Materials Project"}, {"formula": "KCuAlF6", "space_group": "Pnma", "share_of_atoms": 0.25, "formation_energy_eV_per_atom": -3.054, "structure_is_from": "the Materials Project"}, {"formula": "AlF3", "space_group": "R-3c", "share_of_atoms": 0.222, "formation_energy_eV_per_atom": -3.87, "structure_is_from": "the Materials Project"}, {"formula": "Cu", "share_of_atoms": 0.028}], "energy_above_that_mixture_meV_per_atom": 64}, "notes_on_the_results": {"notes": ["Through its 6 F, Cu shares corners with 6 Al. Through its 6 F, Al shares corners with 2 Cu and 4 Al (Al–F–Al 147°). That count leaves out K.", "No moments survive from a start with parallel spins.", "The band gap is direct, at Γ. The valence bands are as high at the zone-boundary point k = (0, 0, 1.5), to within 0.01 eV. Here k is in the reciprocal axes of the conventional cell."]}, "run_times": {"relaxation_and_ground_state": ["The learned potential PET-MAD, first guess at the structure, which DFT may not use (18 atoms): 14 s on 4 vCPUs (AMD EPYC).", "r²SCAN single point, 2 runs (18 atoms): 18 s (50 k-points, spin-polarised) and 21 s (196 k-points) on 4 vCPUs (Intel Xeon).", "r²SCAN relaxation (18 atoms, 50 k-points, 6 steps): 12 s on 4 vCPUs (Intel Xeon).", "r²SCAN single point with band energies, 2 runs (18 atoms, 50 k-points): 8 s (bands at 6 k-points) and 20 s (bands at 32 k-points) on 4 vCPUs (Intel Xeon).", "Together these used 6.2 vCPU-minutes."]}}